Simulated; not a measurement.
{"formula": "TaNb5C4", "space_group": "C2/m", "property": "relaxed structure and formation energy", "method": {"name": "r²SCAN", "program": "dft", "known_error": "On alloys and other crystals with few anions or none in our tests, it missed measured formation enthalpies by 0.05 eV per atom and volumes by 1.5% on average. Its competing phases and elements may have used any of our builds. Put on one zero, their energies agreed within 0.13 meV per atom in nine of ten, but about one magnetic run in fifty ended in another state."}, "notes": ["A learned potential took the relaxation's first steps, and DFT finished it. No distortion of lower symmetry was looked for, except any that an order of spins or orbitals brings, so the crystal may be unstable against one.", "The values with spin–orbit coupling rest on a further run, with no atom moved. All the others leave it out.", "The hull is built from a list of measured and predicted phases of these elements, in the same method. Most of those were relaxed by a learned potential and then loosely by DFT, which in a few left the potential's cell as it was.", "In our tests the cohesive energies of 22 transition metals missed by 0.4 eV per atom on average, and a compound carries its elements' errors in proportion.", "The states at the Fermi level are averaged over about 0.1 eV.", "A label such as Nb1 counts that element's sites, in the structure's order.", "The formation energy is relative to bcc Ta, bcc Nb and graphite.", "Our list of phases has no other structure of this formula, so none was compared."], "structure": {"cell": {"a": 13.698, "b": 3.128, "c": 6.27, "beta": 103.81}, "sites": [["Ta", "2a", 0, 0, 0], ["Nb", "2c", 0, 0, 0.5], ["Nb", "4i", 0.3333, 0, 0.6725], ["Nb", "4i", 0.3338, 0, 0.155], ["C", "4i", 0.1662, 0, 0.0859], ["C", "4i", 0.4969, 0, 0.7483]], "relaxed_in": "r²SCAN", "before_relaxation": {"source": "a calculated one from the Alexandria database", "space_group": "C2/m", "cell": {"a": 13.773, "b": 3.143, "c": 6.297, "beta": 103.87}, "sites": [["Ta", "2a", 0, 0, 0], ["Nb", "2c", 0, 0, 0.5], ["Nb", "4i", 0.3333, 0, 0.6719], ["Nb", "4i", 0.3338, 0, 0.1546], ["C", "4i", 0.1663, 0, 0.087], ["C", "4i", 0.4972, 0, 0.7485]]}}, "values": {"formation_energy_eV_per_atom": -0.612, "energy_above_hull_meV_per_atom": 56, "cohesive_energy_eV_per_atom": 7.67, "band_gap_eV": 0.0, "states_at_fermi_level_per_eV_per_atom": 0.28, "unenhanced_sommerfeld_coefficient_mJ_per_K2_per_mol_of_atoms": 0.67, "density_g_per_cm3": 8.83, "volume_Å3_per_atom": 13.04, "magnetic_order": "none", "formation_energy_with_spin_orbit_eV_per_atom": -0.612, "band_gap_with_spin_orbit_eV": 0.0, "states_at_fermi_level_with_spin_orbit_per_eV_per_atom": 0.29, "dimensions_of_bonding": 3, "is_polar": false, "nearest_neighbours_Å": {"Nb–C": 2.17, "Ta–C": 2.21}, "neighbours": {"Ta": "6 C (2 at 2.21 and 4 at 2.22 Å), 10 Nb (8 at 3.10 and 2 at 3.13 Å) and 2 Ta at 3.13 Å [TaC₆ octahedron]", "Nb1": "4 C at 2.21 Å, 10 Nb (2 at 3.13 and 8 at 3.16 Å) and 2 Ta at 3.13 Å", "Nb2": "3 C at 2.18 Å, 10 Nb at 3.02 to 3.25 Å and 2 Ta at 3.10 Å", "Nb3": "4 C (2 at 2.17, 1 at 2.23 and 1 at 2.25 Å), 10 Nb at 3.02 to 3.25 Å and 2 Ta at 3.10 Å", "C1": "5 Nb (2 at 2.17, 2 at 2.18 and 1 at 2.23 Å) and 1 Ta at 2.21 Å", "C2": "4 Nb (1 at 2.18, 2 at 2.21 and 1 at 2.25 Å) and 2 Ta at 2.22 Å"}, "lowest_mixture_of_other_formulas": [{"formula": "Nb6C5", "space_group": "P3_112", "share_of_atoms": 0.55, "formation_energy_eV_per_atom": -0.702, "structure_is_by_analogy": true}, {"formula": "Nb2C", "space_group": "Pnma", "share_of_atoms": 0.3, "formation_energy_eV_per_atom": -0.591, "structure_is_from": "the Materials Project"}, {"formula": "Ta2C", "space_group": "P-3m1", "share_of_atoms": 0.15, "formation_energy_eV_per_atom": -0.698, "structure_is_from": "the Materials Project"}], "energy_above_that_mixture_meV_per_atom": 56}, "notes_on_the_results": {"notes": ["Through its 6 C, Ta shares edges with 2 Ta and 10 Nb, and corners with 6 Nb. Through its 4 C, Nb1 shares edges with 2 Ta and 2 Nb, and corners with 4 Ta and 8 Nb (Nb–C–Nb 90 to 92°). Through its 3 C, Nb2 shares edges with 2 Ta and 1 Nb, and corners with 9 Nb (Nb–C–Nb 92 to 180°). Through its 4 C, Nb3 shares edges with 2 Ta and 3 Nb, and corners with 1 Ta and 9 Nb (Nb–C–Nb 90 to 180°).", "No lower state came from starting with parallel spins.", "Its electrons could fill whole bands, but these overlap the next by at least 1.14 eV."]}, "run_times": {"relaxation_and_ground_state": ["The learned potential PET-MAD, first guess at the structure, which DFT may not use (10 atoms): 13 s on 4 vCPUs (AMD EPYC).", "r²SCAN single point, 5 runs (10 atoms): from 7 s (80 k-points, spin-polarised) to 28 s (756 k-points) on 4 vCPUs, summing to 73 s.", "r²SCAN relaxation (10 atoms, 288 k-points, 5 steps): 14 s on 4 vCPUs (AMD EPYC 9R45).", "r²SCAN single point with band energies (10 atoms, 405 k-points, bands at 463 k-points): 47 s on 4 vCPUs (Intel Xeon Platinum 8259CL).", "r²SCAN single point with density of states (10 atoms, 135 k-points, 1,080-point k-mesh for the density of states): 13 s on 4 vCPUs (Intel Xeon 6975P-C).", "r²SCAN+SOC single point with density of states (10 atoms, 135 k-points, 1,080-point k-mesh for the density of states): 17 s on 16 vCPUs (AMD EPYC).", "Together these used 15 vCPU-minutes."]}}